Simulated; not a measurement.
{"material": "amorphous Nb₇₁Ga₁₉Ta₁₀ oxide", "family": "optical oxide films and glasses", "design": {"base": "Nb", "second": "Ta", "second_percent": 10, "third": "Ga", "third_percent": 19, "fourth": null, "fourth_percent": 0}, "nominal_atomic_percent": {"Ga": 5.74, "Nb": 21.45, "O": 69.79, "Ta": 3.02}, "method": "The learned potential PET-MAD-S 1.6 cooled 6 melts of about 99 atoms (starting temperature 3300 to 4100 K) at 72 to 90 K/ps, with its pressure corrected to DFT's, to 45% of their starting temperature, and then to 300 K in a few ps. r²SCAN+rVV10 then relaxed each glass's atoms and volume at 0 K. Springs kept the hot anions from pairing. So fast a quench leaves more disorder than a real glass has, and the composition may really crystallise or unmix. VASP then calculated the cells in r²SCAN+rVV10 at one k-point, without spin. A cell counts as relaxed if no force is over 0.15 eV/Å. A learned potential proposes how the ions follow a strain or a field, and directions in which it slides are pinned. That can leave one cell's modulus a fifth too high. The moduli are Voigt's averages, an upper bound. Neighbours are counted within 1.32 times the cation's usual distance to its three nearest anions, and their means are over the cations. The mean bond length averages each kind of bond's median. The formation energy is from the elements' crystals and molecules, whose runs had their own cutoff and k-meshes, with no correction. The electrons' responses are plain r²SCAN's. The spectrum is of independent electrons on a finer mesh, with the empty bands raised by HSE06's shift. Tauc's line is fitted where α is 30,000 to 200,000 per cm, and no gap is given where it ends well below the cells' lowest transitions. The index is at 633 nm, from ε∞ in a finite field, with that spectrum's dispersion.", "check_against_measurements": {"summary": "Against measurements on dense films and bulk glasses of oxides and oxynitrides, this method's mean error, and its root-mean-square error in a change, were: density 1% low and 5% (45 cases); Young's modulus 18% low and 21% (29 cases); index 1% high and 3% (34 cases); dielectric constant κ 3% low and 37% (76 cases); Tauc gap 13% low and 23% (31 cases, and 1 with no value). Over amorphous materials of all sorts, they were 1% high and 2% for 50 bond lengths, and 1% high and 13% for 53 coordination numbers. No formation energy or thermal conductivity was compared.", "properties": {"density": {"bar": "met", "least_change_taken_as_resolved": "12%"}, "Young's modulus": {"bar": "missed, with an error in a change of 21% (23% among films), against a bar of 11% and 64% for predicting no change", "least_change_taken_as_resolved": "26%"}, "refractive index": {"bar": "missed, with an error in a change of 4.1% among films, against a bar of 3.5% and 19% for predicting no change", "least_change_taken_as_resolved": "7%"}, "dielectric constant κ": {"bar": "missed, with an error in a change of 37% (45% among films), against a bar of 15% and 90% for predicting no change", "least_change_taken_as_resolved": "57%"}, "Tauc gap": {"bar": "missed, with an error in a change of 23%, against a bar of 9% and 39% for predicting no change", "least_change_taken_as_resolved": "26%"}, "mean bond length": {"bar": "missed, with an error in a change of 2.7% among films, against a bar of 2% and 22% for predicting no change", "least_change_taken_as_resolved": "4%"}, "mean coordination number": {"bar": "missed, with an error in a change of 13% (15% among films), against a bar of 10% and 69% for predicting no change", "least_change_taken_as_resolved": "17%"}}}, "density_g_per_cm3": {"mean": 4.85, "standard_error": 0.085, "cells": 6}, "youngs_modulus_gpa": {"mean": 77.731, "standard_error": 8.681, "cells": 5}, "refractive_index": {"mean": 2.137, "standard_error": 0.04, "cells": 4}, "static_dielectric_constant": {"mean": 21.707, "standard_error": 1.788, "cells": 4}, "tauc_gap_ev": {"mean": 4.152, "standard_error": 0.048, "cells": 4}, "mean_coordination": {"mean": 5.489, "standard_error": 0.058, "cells": 6}, "mean_bond_length_angstrom": {"mean": 1.959, "standard_error": 0.008, "cells": 6}, "formation_energy_ev_per_atom": {"mean": -2.739, "standard_error": 0.015, "cells": 6}, "reuss_lower_bound_on_youngs_modulus_gpa": 71.074, "neighbours": {"Ga": {"O": {"number": 4.412, "median_distance_angstrom": 1.861}}, "Nb": {"O": {"number": 5.805, "median_distance_angstrom": 1.982}}, "O": {"Ga": {"number": 0.361, "median_distance_angstrom": 1.861}, "Nb": {"number": 1.786, "median_distance_angstrom": 1.982}, "Ta": {"number": 0.228, "median_distance_angstrom": 1.93}}, "Ta": {"O": {"number": 5.278, "median_distance_angstrom": 1.93}}}, "spectrum": {"note": "Near and below the gap it includes the defect states that so fast a quench leaves.", "photon_energy_ev": [3.2, 3.7, 4.2, 4.7, 5.2, 5.7, 6.2, 6.7, 7.2], "epsilon_2": [0.0, 0.0, 0.058, 0.868, 2.804, 4.491, 5.461, 5.601, 5.205]}, "notes_on_the_results": {"remarks": ["Cell 2 gave no elastic constants. They came out unstable, which this method's noise can cause.", "HSE06's highest filled and lowest empty levels at Γ, which may be a defect's, lie 4.39, 4.17, 4.20, 4.05 eV apart in the cells. It puts the six levels on each side of the gap 1.07 eV further apart, on average, than r²SCAN does.", "Tauc's line is fitted to the cells' mean r²SCAN spectrum of independent electrons, raised by that much, where α is 30,000 to 200,000 cm⁻¹. α first reaches 10,000 cm⁻¹ at 4.30 eV and 100,000 cm⁻¹ at 4.80 eV.", "The cells' own indices are 2.031, 2.228, 2.132, 2.153, and those cells' mean density is 4.840 g/cm³."]}, "run_times": ["melt and quench on the learned potential PET-MAD-S 1.6 (with VASP's single points, to correct its pressure), 6 runs (99 to 100 atoms): 6,930 to 12,400 s each on 4 vCPUs (AMD EPYC).", "r²SCAN+rVV10 relaxation in VASP, 6 runs (99 to 100 atoms): 1,190 to 2,464 s each on 16 vCPUs (AMD EPYC).", "r²SCAN response to a field in VASP, 4 runs (99 to 100 atoms): 3,557 to 4,865 s each on 16 vCPUs (AMD EPYC).", "r²SCAN response to a field in VASP (again, by damped steps, as the Born charges had missed their sum rule), 3 runs (99 atoms): 5,579 to 6,567 s each on 16 vCPUs (AMD EPYC).", "r²SCAN+rVV10 force constants in VASP, 4 runs (99 to 100 atoms): 1,084 to 1,725 s each on 16 vCPUs (AMD EPYC, Intel Xeon).", "r²SCAN+rVV10 elastic constants in VASP, 5 runs (99 to 100 atoms): 2,176 to 3,135 s each on 16 vCPUs (AMD EPYC, Intel Xeon).", "HSE06 levels in VASP, 4 runs (99 to 100 atoms): 269 to 377 s each on 16 vCPUs (AMD EPYC, Intel Xeon).", "r²SCAN optical spectrum in VASP, 4 runs (99 to 100 atoms): 581 to 1,330 s each on 16 vCPUs (AMD EPYC, Intel Xeon).", "r²SCAN+rVV10 elastic constants in VASP, with no result: 2,170 s on 16 vCPUs (AMD EPYC)."]}